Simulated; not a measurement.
{"formula": "CuRu2O6", "space_group": "C2", "property": "plasma frequency and Fermi velocity", "method": {"name": "r²SCAN+U (U = 3 eV on Cu)", "program": "The DFT code and BoltzTraP2 26.3.1", "known_error": "In our tests on 28 metals, its plasma frequencies missed the measured ones by 13% in the median and were mostly too high, most of all in the magnets Fe and FeSn, at 1.7 and 2.6 times the measured."}, "notes": ["BoltzTraP2 interpolated the bands from 554 irreducible k-points. The sums over the Fermi surface are at 300 K, without spin–orbit coupling. The plasma frequency is Drude's, unscreened. All electrons are taken to have one mean free path λ, which isn't calculated. Correlations that make electrons heavier are left out.", "These figures depend on the U, and this method can leave a real Mott insulator metallic.", "These are the figures of the magnetic order that is given, and can change much with that order.", "The remaining notes are on the crystal's structure and ground state.", "r²SCAN+U can choose the wrong magnetic order, or give one to a crystal that really has none.", "With a U, an order of the d orbitals can distort a crystal far more than it really does."], "caution": "Some of these results are doubtful; see the notes after them.", "values": {"plasma_frequency_eV": 0.76, "rms_fermi_velocity_1e5_m_per_s": 1.28, "resistivity_times_mean_free_path_1e-16_ohm_m2": 120, "lowest_plasma_frequency_eV": 0.57, "highest_plasma_frequency_eV": 0.95, "resistivity_times_mean_free_path_along_best_axis_1e-16_ohm_m2": 77.9, "resistivity_times_mean_free_path_along_worst_axis_1e-16_ohm_m2": 203, "spin_polarisation_of_current_percent": 1}, "structure": {"cell": {"a": 14.733, "b": 8.524, "c": 4.336, "beta": 90.57}, "sites": [["Cu", "2a", 0, 0, 0], ["Cu", "4c", 0.1659, 0.5042, 0.5009], ["Ru", "2a", 0, 0.6538, 0], ["Ru", "2b", 0, 0.3219, 0.5], ["Ru", "4c", 0.16, 0.8447, 0.5026], ["Ru", "4c", 0.1718, 0.1794, 0.9944], ["O", "4c", 0.0513, 0.4952, 0.7523], ["O", "4c", 0.0553, 0.8244, 0.7513], ["O", "4c", 0.0599, 0.1725, 0.7504], ["O", "4c", 0.1078, 0.3261, 0.2481], ["O", "4c", 0.1106, 0.6692, 0.2565], ["O", "4c", 0.1119, 0.0062, 0.2346], ["O", "4c", 0.2164, 0.0111, 0.7393], ["O", "4c", 0.2223, 0.6881, 0.7539], ["O", "4c", 0.2258, 0.3432, 0.7434]], "relaxed_in": "r²SCAN+U (U = 3 eV on Cu)", "starting_structure": "a calculated one from the Alexandria database"}, "ground_state": {"method": "r²SCAN+U", "program": "dft", "energy_above_hull_meV_per_atom": 23, "magnetic_order": "ferrimagnetic", "kind_of_order_is_decided_in_this_method": false}, "notes_on_the_results": {"notes": ["The plasma frequency is 0.95 eV at 4° from c, 0.73 at 4° from the normal to the bc plane and 0.57 along b, with a root mean square of 0.76.", "The resistivity times λ is 77.9 × 10⁻¹⁶ Ω m² at 4° from c, 140 at 4° from the normal to the bc plane and 203 along b, with a harmonic mean of 120.", "The mean plasma frequency is 0.54 eV for the majority spin and 0.54 eV for the minority spin, which add in squares. In these sums the two spins have 0.06 and 0.08 states per eV and atom, with root-mean-square velocities of 1.35 and 1.22 × 10⁵ m/s. With one relaxation time, the current's spin polarisation is 1%, in favour of the majority spin.", "In this method it has few carriers, whose number rests on a slight overlap of the bands, so these figures are only rough.", "The remaining notes are on the crystal's structure and ground state.", "The crystal's relaxation began in space group P321 with 27 atoms in the primitive cell, and didn't keep that symmetry.", "Another structure of this formula, one built by analogy with a form of MgRu₂O₆, in space group P4_2/mnm, lies 17 meV per atom below the crystal.", "The magnetic order is undecided, since the lowest states are too close to rank with confidence.", "The crystal comes out as a metal with its U, which suits insulators: a U favours moments, and an order of charges or orbitals that would open a gap can be missed.", "The ground state leaves out spin–orbit coupling, which is strong on Ru, and can change or remove the moments, and with them the order and any gap."]}, "run_times": {"this_property": ["r²SCAN+U single point with band energies, 6 runs (27 atoms, 336 k-points, spin-polarised): from 1.8 min (bands at 78 k-points) to 4.3 min (bands at 320 k-points) on 16 vCPUs (AMD EPYC), summing to 19 min.", "BoltzTraP2, band interpolation and Boltzmann transport, 3 runs (27 atoms): from 5 s (13 bands, 78 irreducible k-points) to 6 s (13 bands, 554 irreducible k-points) on 4 vCPUs (AMD EPYC), summing to 16 s.", "Together these used 5.2 vCPU-hours."]}}